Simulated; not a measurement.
{"formula": "Mg14CoAlO16", "space_group": "Pmmm", "property": "relaxed structure and formation energy", "method": {"name": "r²SCAN+U (U = 2.3 eV on Co)", "program": "dft", "known_error": "On oxides and halides with a U in our tests, it missed measured formation enthalpies by 0.03 eV per atom and volumes by 1% on average. Its competing phases and elements may have used any of our builds. Put on one zero, their energies agreed within 0.13 meV per atom in nine of ten, but about one magnetic run in fifty ended in another state."}, "notes": ["A learned potential took the relaxation's first steps, and DFT finished it. No distortion of lower symmetry was looked for, except any that an order of spins or orbitals brings, so the crystal may be unstable against one.", "The hull is built from a list of measured and predicted phases of these elements, in the same method. Most of those were relaxed by a learned potential and then loosely by DFT, which in a few left the potential's cell as it was.", "The energies of the metals with a U, and of O₂, F₂ and Cl₂, each have a shift that is fitted to measured formation enthalpies.", "A label such as Mg1 counts that element's sites, in the structure's order.", "The formation energy is relative to hcp Mg, Co's fitted energy, fcc Al and O₂'s fitted energy.", "In our tests on oxides, the gap in r²SCAN with a U missed measured ones by 0.5 eV on average, and was about as often too wide as too narrow.", "r²SCAN+U can choose the wrong magnetic order, or give one to a crystal that really has none."], "caution": "Some of these results are doubtful; see the notes after them.", "values": {"formation_energy_eV_per_atom": -2.914, "energy_above_hull_meV_per_atom": 62, "band_gap_eV": 1.73, "density_g_per_cm3": 3.82, "volume_Å3_per_atom": 9.26, "magnetic_order": "antiferromagnetic", "kind_of_order_is_decided_in_this_method": true, "net_moment_μB_per_formula_unit": 0.0, "dimensions_of_bonding": 3, "is_polar": false, "nearest_neighbours_Å": {"Al–O": 1.84, "Mg–O": 2.0, "Co–O": 2.1}, "neighbours": {"Mg1, Mg3, Mg4, Mg5, Mg6 and Mg7": "6 O at 2.00 to 2.16 Å [MgO₆ octahedron, angles 79 to 102°]", "Mg2": "6 O (2 at 2.05, 2 at 2.10 and 2 at 2.22 Å) [MgO₆ octahedron]", "Co": "6 O (2 at 2.10, 2 at 2.20 and 2 at 2.37 Å) [CoO₆ octahedron, uneven bonds]", "Al": "6 O (2 at 1.84, 2 at 1.98 and 2 at 2.10 Å) [AlO₆ octahedron, uneven bonds]", "O1, O2, O7 and O9": "6 Mg at 2.05 to 2.15 Å", "O3": "4 Mg (2 at 2.05 and 2 at 2.07 Å) and 2 Co at 2.10 Å", "O4": "4 Mg (2 at 2.10 and 2 at 2.16 Å) and 2 Al at 2.10 Å", "O5": "5 Mg (1 at 2.00, 2 at 2.06 and 2 at 2.10 Å) and 1 Co at 2.20 Å", "O6": "1 Al at 1.98 Å and 5 Mg (2 at 2.10, 2 at 2.15 and 1 at 2.22 Å)", "O8": "1 Al at 1.84 Å, 4 Mg (2 at 2.10 and 2 at 2.12 Å) and 1 Co at 2.37 Å"}, "shortest_distances_of_other_pairs_Å": {"Mg–Mg": 2.91, "Mg–Co": 2.93, "Mg–Al": 2.96}, "lowest_mixture_of_other_formulas": [{"formula": "MgO", "space_group": "Fm-3m", "share_of_atoms": 0.875, "formation_energy_eV_per_atom": -3.047, "structure_is_from": "the Materials Project"}, {"formula": "CoAl2O4", "space_group": "Fd-3m", "share_of_atoms": 0.109, "formation_energy_eV_per_atom": -2.834, "structure_is_from": "the Materials Project"}, {"formula": "Co", "share_of_atoms": 0.016}], "energy_above_that_mixture_meV_per_atom": 62}, "structure": {"cell": {"a": 4.193, "b": 8.397, "c": 8.416}, "sites": [["Mg", "1a", 0, 0, 0], ["Mg", "1c", 0, 0, 0.5], ["Mg", "2o", 0.5, 0.2537, 0], ["Mg", "2p", 0.5, 0.2504, 0.5], ["Mg", "2s", 0.5, 0, 0.2479], ["Mg", "2t", 0.5, 0.5, 0.2434], ["Mg", "4u", 0, 0.2522, 0.2448], ["Co", "1e", 0, 0.5, 0], ["Al", "1g", 0, 0.5, 0.5], ["O", "1b", 0.5, 0, 0], ["O", "1d", 0.5, 0, 0.5], ["O", "1f", 0.5, 0.5, 0], ["O", "1h", 0.5, 0.5, 0.5], ["O", "2m", 0, 0.2384, 0], ["O", "2n", 0, 0.2644, 0.5], ["O", "2q", 0, 0, 0.2559], ["O", "2r", 0, 0.5, 0.2811], ["O", "4v", 0.5, 0.2512, 0.2511]], "relaxed_in": "r²SCAN+U (U = 2.3 eV on Co)", "before_relaxation": {"source": "a calculated one from the Materials Project", "space_group": "Pmmm", "cell": {"a": 4.242, "b": 8.498, "c": 8.524}, "sites": [["Mg", "1a", 0, 0, 0], ["Mg", "1c", 0, 0, 0.5], ["Mg", "2o", 0.5, 0.2541, 0], ["Mg", "2p", 0.5, 0.2506, 0.5], ["Mg", "2s", 0.5, 0, 0.2477], ["Mg", "2t", 0.5, 0.5, 0.2435], ["Mg", "4u", 0, 0.2526, 0.2446], ["Co", "1e", 0, 0.5, 0], ["Al", "1g", 0, 0.5, 0.5], ["O", "1b", 0.5, 0, 0], ["O", "1d", 0.5, 0, 0.5], ["O", "1f", 0.5, 0.5, 0], ["O", "1h", 0.5, 0.5, 0.5], ["O", "2m", 0, 0.2393, 0], ["O", "2n", 0, 0.2645, 0.5], ["O", "2q", 0, 0, 0.2557], ["O", "2r", 0, 0.5, 0.2818], ["O", "4v", 0.5, 0.2511, 0.2508]]}}, "notes_on_the_results": {"notes": ["Through its 6 O, each Mg shares edges with 8 to 12 Mg, 0 to 2 Co and 0 to 2 Al, and corners with 4 to 6 Mg (Mg–O–Mg 163 to 180°), 0 to 2 Co and 0 to 2 Al. Through its 6 O, Co shares edges with 12 Mg, and corners with 2 Mg, 2 Co (Co–O–Co 180°) and 2 Al. Through its 6 O, Al shares edges with 12 Mg, and corners with 2 Mg, 2 Co and 2 Al (Al–O–Al 180°).", "Another structure of this formula, one from the Materials Project in space group P4/mmm, lies 12 meV per atom above the crystal.", "The lowest calculated mixture of competing phases rests on the fitted energy of Co, with which that metal's compounds are usually off by 0.1 eV for each of its atoms, and seldom by over 0.3. Alloys and other metal-rich compounds of Co are left out in r²SCAN+U, and one of them might lower the mixture.", "Occupations of the d shells' natural orbitals, out of 1 for each spin, with U = 2.3 eV on Co: Co, majority 0.99 × 2, 0.98 × 3 and minority 0.98, 0.97 × 2, 0.07, 0.04.", "Whether the band gap is direct is left open, since the calculated cell, of 64 atoms, is nearly 32 copies of a smaller one, whose bands it folds together."]}, "run_times": {"relaxation_and_ground_state": ["The learned potential PET-OMat, first guess at the structure, which DFT may not use (32 atoms): 6 s on 4 vCPUs (Intel Xeon).", "r²SCAN+U single point, 4 runs (32 atoms, 32 k-points): from 18 s (light settings) to 35 s (spin-polarised) on 4 vCPUs, summing to 1.8 min.", "r²SCAN+U single point, 19 runs (spin-polarised): from 10 s (32 atoms, 54 k-points, light settings) to 50 s (64 atoms, 96 k-points) on 16 vCPUs (AMD EPYC), summing to 5.9 min.", "r²SCAN+U relaxation (32 atoms, 32 k-points, spin-polarised, 6 steps): 20 s on 16 vCPUs (AMD EPYC).", "r²SCAN+U single point with band energies, 2 runs (64 atoms, 96 k-points, spin-polarised): 44 s (bands at 8 k-points) and 64 s (bands at 32 k-points) on 16 vCPUs (AMD EPYC).", "Together these used 2.3 vCPU-hours."]}}